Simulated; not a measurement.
{"formula": "SrCaAu2Bi2", "space_group": "P-3m1", "property": "orbital make-up of the electronic states", "method": {"name": "r²SCAN+rVV10, with Löwdin's projections of the states", "program": "our DFT code", "known_error": "In our tests on 61 crystals, our DFT code and VASP agreed within 0.05 eV on a centre and 1 point on a share nine times in ten, but another choice of orbitals often changes a share by 10 to 60% of itself, and typically moves a centre by 0.1 eV, or by 0.3 for an early metal's d and 0.7 for a metal's p."}, "notes": ["Our DFT code projects the states on free atoms' orbitals, made orthogonal by Löwdin's method, and our own script averages over energy, so counts and shares are approximate.", "A shell's centre is the mean energy of the middle 80% of its filled states, over all its element's atoms, and its marks are the means around their 10% and 90% points. Its count includes its share of the bonds, so a formally empty shell has one too.", "Energies are from the Fermi level, and states are counted down to −12 eV, or −17 for Bi 6s and Bi 6p. A shell may have gaps between its marks, so its centre is a mean and needn't be a level. Weight in a distant band can pull a mark far out, and the centre too.", "Densities of states are of both spins, and are converged to about 5%, except beside narrow peaks and in dips. Those at the Fermi level are averaged over about 0.1 eV, so beside a steep edge they take in its tail.", "The rest of the states lies in shells that aren't named, such as most elements' outer s, or in no orbital, as between the atoms. Most metals' empty p shells aren't projected on, so their neighbours' counts and shares take in part of that weight.", "The empty d shells of Sr and Ca are projected on for the shares, and not for the counts.", "The d shells of Sr and Ca are wide enough to take in part of the neighbours' states, so their weight at the Fermi level can be too high.", "These states are calculated without spin–orbit coupling, which would split Au 5d and Bi 6p."], "values": {"filled_shells": {"Au 5d": {"electrons_per_atom": 9.8, "centre_eV": -5.05, "lower_mark_eV": -5.9, "upper_mark_eV": -4.0}, "Bi 6s": {"electrons_per_atom": 1.8, "centre_eV": -11.63, "lower_mark_eV": -12.1, "upper_mark_eV": -7.2}, "Bi 6p": {"electrons_per_atom": 4.3, "centre_eV": -2.98, "lower_mark_eV": -6.1, "upper_mark_eV": -1.1}}, "states_at_the_fermi_level_per_eV_per_atom": 0.062, "mean_states_per_eV_per_atom_in_ranges_from_the_fermi_level": {"−1.5 to 0 eV": 0.32, "−0.3 to 0 eV": 0.051, "0 to 0.3 eV": 0.088, "0 to 1.5 eV": 0.47}, "shares_at_the_fermi_level_percent": {"Bi 6p": 39, "Ca 3d": 13, "Au 5d": 9, "Sr 4d": 9, "Bi 6s": 5, "the rest": 25}, "states_at_the_fermi_level_per_eV_per_atom_of_its_element": {"Sr 4d": 0.033, "Ca 3d": 0.049, "Au 5d": 0.017, "Bi 6s": 0.01, "Bi 6p": 0.071}}, "structure": {"cell": {"a": 4.792, "c": 8.389}, "sites": [["Sr", "1a", 0, 0, 0], ["Ca", "1b", 0, 0, 0.5], ["Au", "2d", "1/3", "2/3", 0.2889], ["Bi", "2d", "1/3", "2/3", 0.7516]], "relaxed_in": "r²SCAN+rVV10", "starting_structure": "a calculated one from the Open Quantum Materials Database"}, "ground_state": {"method": "r²SCAN+rVV10", "program": "our DFT code", "energy_above_hull_meV_per_atom": 36, "magnetic_order": "none"}, "notes_on_the_results": {"notes": ["Within 1.5 eV of the Fermi level the density of states, per eV and atom and averaged over about 0.1 eV, is highest (0.80) at −1.15 eV. It stays above half of that from −2.93 to −0.98 eV, which reaches beyond those 1.5 eV. Within 1.5 eV of the Fermi level it is lowest (0.048) at −0.05 eV.", "The remaining notes are on the crystal's structure and ground state.", "The crystal's relaxation began in space group P3m1 with 6 atoms in the primitive cell, and ended within 0.03 Å of the higher symmetry of space group P-3m1.", "Started from a learned potential's guess instead, DFT relaxes the crystal into another form, with space group P3m1 and 27.25 Å³ per atom, which is 10 meV per atom lower, and which the energy above the hull doesn't count.", "Spin–orbit coupling takes the ground state's density of states at the Fermi level from 0.06 to 0.04 per eV per atom."]}, "run_times": {"this_property": ["Our DFT code, r²SCAN+rVV10 single point with density of states, 2 runs (6 atoms, 405 k-points, 2,048-point k-mesh for the density of states): 23 to 26 s each on 16 vCPUs (AMD EPYC).", "Of these, the runs added for the analysis of the shells (methods run: r²SCAN+rVV10) used 6.9 vCPU-minutes.", "Of these, the runs added for the analysis of the Fermi level (methods run: r²SCAN+rVV10) used 6.1 vCPU-minutes.", "A calculation may also rest on runs that weren't added for it."]}}